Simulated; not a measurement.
{"formula": "C3H8S2", "space_group": "P2_1/c", "property": "effective masses", "method": {"name": "r²SCAN+rVV10 without spin–orbit coupling or phonons, as the bare bands' conductivity masses, averaged over each edge's carriers at 300 K", "program": "The DFT code and BoltzTraP2 26.3.1"}, "notes": ["A carrier's mass is the harmonic mean over directions.", "The distance to the next band is the least at one k-point, among the states within 0.1 eV of the edge.", "Coordinates of k are in the reciprocal axes of the conventional cell.", "The remaining notes are on the crystal's structure and ground state.", "In a crystal of molecules, the gap in r²SCAN+rVV10 was typically 35 to 45% narrower than by G₀W₀ in our tests."], "caution": "Some of these results are doubtful; see the notes after them.", "structure": {"cell": {"a": 6.812, "b": 10.389, "c": 7.793, "beta": 108.54}, "sites": [["C", "4e", 0.0824, 0.2153, 0.2195], ["C", "4e", 0.2264, 0.6084, 0.9334], ["C", "4e", 0.4098, 0.5631, 0.6689], ["H", "4e", 0.0355, 0.6648, 0.2386], ["H", "4e", 0.0816, 0.1807, 0.087], ["H", "4e", 0.2333, 0.1976, 0.3197], ["H", "4e", 0.2395, 0.6617, 0.0576], ["H", "4e", 0.2616, 0.5074, 0.9689], ["H", "4e", 0.2502, 0.5539, 0.5799], ["H", "4e", 0.4706, 0.0308, 0.2235], ["H", "4e", 0.4953, 0.1018, 0.9082], ["S", "4e", 0.0374, 0.1137, 0.7159], ["S", "4e", 0.4221, 0.676, 0.8475]], "relaxed_in": "r²SCAN+rVV10", "starting_structure": "a calculated one from the Materials Project"}, "values": {"electron_mass_mₑ": 1.6, "electron_masses_by_direction_mₑ": {"at 9° from the normal to the bc plane": 1.1, "at 9° from c": 1.6, "along b": 3.1}, "electron_density_of_states_mass_mₑ": 2.7, "effective_density_of_conduction_states_at_300_K_per_cm3": 1.1e+20, "conduction_bottom_at": "near k = (0.07, 0, 0.29)", "distance_to_the_next_conduction_band_eV": 0.0, "hole_mass_mₑ": 3.5, "hole_masses_by_direction_mₑ": {"at 12° from [10−1]": 1.7, "at 4° from [101]": 4.7, "along b": 14}, "hole_density_of_states_mass_mₑ": 5.9, "effective_density_of_valence_states_at_300_K_per_cm3": 3.6e+20, "valence_top_at": "zone-boundary point k = (0, 0.5, 0)", "distance_to_the_next_valence_band_eV": 0.0}, "ground_state": {"method": "r²SCAN+rVV10", "program": "dft", "energy_above_hull_meV_per_atom": 65, "magnetic_order": "none"}, "notes_on_the_results": {"notes": ["Two bands meet at the valence top, to within 5 meV."], "on_the_method": {"known_error": "We have no test on crystals of molecules or on bands as narrow as its holes', whose masses depend strongly on the functional, and whose real carriers often hop as small polarons."}}, "run_times": {"this_property": ["r²SCAN+rVV10 single point with band energies, 7 runs (52 atoms, 20 k-points): from 6 s (bands at 1 k-point) to 31 s (bands at 320 k-points) on 16 vCPUs (AMD EPYC), summing to 2.2 min.", "BoltzTraP2, band interpolation and Boltzmann transport (52 atoms, 10 bands, 545 irreducible k-points): 13 s on 4 vCPUs (AMD EPYC).", "Together these used 36 vCPU-minutes."]}}